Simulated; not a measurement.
{"formula": "InSnF3", "space_group": "Cm", "property": "relaxed structure and formation energy", "method": {"name": "r²SCAN+rVV10", "program": "dft", "known_error": "On layered crystals in our tests, it missed measured formation enthalpies by 0.08 eV per atom and volumes by 1.9% on average; but in 131 F-rich crystals, r²SCAN+rVV10, mostly without a U, made every volume smaller than the measured one, by 6% on average. Its competing phases and elements may have used any of our builds. Put on one zero, their energies agreed within 0.13 meV per atom in nine of ten, but about one magnetic run in fifty ended in another state."}, "notes": ["DFT took every step of the relaxation. No distortion of lower symmetry was looked for, except any that an order of spins or orbitals brings, so the crystal may be unstable against one.", "The values with spin–orbit coupling rest on a further run, with no atom moved. All the others leave it out.", "The hull is built from a list of measured and predicted phases of these elements, in the same method. Most of those were relaxed by a learned potential and then loosely by DFT, which in a few left the potential's cell as it was.", "A label such as F1 counts that element's sites, in the structure's order.", "The formation energy is relative to fcc In, grey Sn and F₂ molecules.", "Our list of phases has no other structure of this formula, so none was compared.", "The gap of a halide in r²SCAN+rVV10 is typically 25 to 35% too narrow, by our tests."], "structure": {"cell": {"a": 8.89, "b": 4.154, "c": 6.189, "beta": 122.66}, "sites": [["In", "2a", 0, 0, 0], ["Sn", "2a", 0.4859, 0, 0.4767], ["F", "2a", 0.0701, 0, 0.64], ["F", "2a", 0.5484, 0, 0.8588], ["F", "2a", 0.7519, 0, 0.5947]], "relaxed_in": "r²SCAN+rVV10", "before_relaxation": {"source": "a calculated one, made by putting other elements into a structure from the Materials Project or the Crystallography Open Database and relaxing it with the learned potential PET-OMat", "space_group": "P1", "cell": {"a": 4.682, "b": 4.688, "c": 5.71, "alpha": 91.52, "beta": 91.18, "gamma": 98.41}, "sites": [["In", "1a", 0, 0, 0], ["Sn", "1a", 0.6289, 0.3985, 0.4276], ["F", "1a", 0.1713, 0.3373, 0.331], ["F", "1a", 0.6657, 0.3345, 0.0617], ["F", "1a", 0.6807, 0.8478, 0.3297]]}}, "values": {"formation_energy_eV_per_atom": -2.176, "energy_above_hull_meV_per_atom": 97, "cohesive_energy_eV_per_atom": 3.93, "band_gap_eV": 1.99, "gap_is_direct": false, "least_direct_gap_eV": 2.94, "density_g_per_cm3": 5.01, "volume_Å3_per_atom": 19.24, "magnetic_order": "none", "formation_energy_with_spin_orbit_eV_per_atom": -2.167, "band_gap_with_spin_orbit_eV": 1.97, "least_direct_gap_with_spin_orbit_eV": 2.89, "dimensions_of_bonding": 2, "is_polar": true, "nearest_neighbours_Å": {"Sn–F": 2.06, "In–F": 2.28}, "neighbours": {"In": "4 F (1 at 2.28, 2 at 2.38 and 1 at 2.62 Å) [InF₄, all to one side, with angles of 61, 66, 82 and 121°]", "Sn": "4 F (1 at 2.06, 1 at 2.12 and 2 at 2.25 Å) [SnF₄, all to one side, with angles of 71, 79, 93 and 134°]", "F1": "2 Sn at 2.25 Å (134° apart) and 1 In at 2.62 Å", "F2": "1 Sn at 2.12 Å and 2 In at 2.38 Å", "F3": "1 Sn at 2.06 Å and 1 In at 2.28 Å (Sn–F–In 129°)"}, "shortest_distances_of_other_pairs_Å": {"In–Sn": 3.67}, "lowest_mixture_of_other_formulas": [{"formula": "InF3", "space_group": "Pnma", "share_of_atoms": 0.8, "formation_energy_eV_per_atom": -2.841, "structure_is_by_analogy": true}, {"formula": "Sn", "share_of_atoms": 0.2}], "energy_above_that_mixture_meV_per_atom": 97}, "notes_on_the_results": {"notes": ["The crystal's relaxation began in space group P1 with 5 atoms in the primitive cell, and ended within 0.03 Å of the higher symmetry of space group Cm.", "Through its 4 F, In shares edges with 2 Sn, and corners with 2 In (In–F–In 121°) and 1 Sn. Through its 4 F, Sn shares edges with 2 In, and corners with 1 In and 2 Sn (Sn–F–Sn 134°).", "The strongest bonds, judged by their lengths, form layers, and the shortest contact between those is In–F at 3.66 Å.", "The InF₃ in the mixture lies 9 meV per atom below a measured form, which is in space group R-3c (COD 1535574).", "No moments survive from a start with parallel spins.", "The band gap is indirect, from Γ to a point near k = (0.67, 0, 0.19). The least direct gap lies at a point near k = (0.33, 0.42, −0.44). Here k is in the reciprocal axes of the conventional cell."]}, "run_times": {"relaxation_and_ground_state": ["r²SCAN+rVV10 single point (5 atoms, 96 k-points, spin-polarised): 3 s on one H100 GPU.", "r²SCAN+rVV10 single point, 2 runs (5 atoms): 5 s (60 k-points) and 13 s (80 k-points, spin-polarised) on 4 vCPUs (Intel Xeon 6975P-C).", "r²SCAN+rVV10 relaxation, 7 runs (5 atoms): from 11 s (90 k-points, 9 steps) to 39 s (96 k-points, 16 steps) on 4 vCPUs, summing to 2.4 min.", "r²SCAN+rVV10 relaxation (5 atoms, 432 k-points, 2 steps): 3 s on one H100 GPU.", "r²SCAN+rVV10 single point with band energies, 4 runs (5 atoms, 90 k-points): from 6 s (bands at 45 k-points) to 26 s (bands at 365 k-points) on 4 vCPUs (Intel Xeon), summing to 49 s.", "r²SCAN+rVV10+SOC single point with band energies (5 atoms, 60 k-points, bands at 16 k-points): 12 s on 4 vCPUs (Intel Xeon Platinum 8488C).", "Together these used 15 vCPU-minutes and 6 s of an H100."]}}